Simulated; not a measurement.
{"formula": "BaW2TeO9", "space_group": "P2_1", "property": "point defect", "of": {"defect": "La on Ba's site"}, "method": {"name": "DD-RSH-CAM supercell at one k-point, with the atoms held where r²SCAN left them after a search in PBEsol, and corrected for its size", "program": "VASP 6.6.1, with our DFT code for the band gap and the permittivities, and pydefect 0.10.1 for the correction", "known_error": "Seventeen donors' levels were 0.19 eV from measured ones on average, but the six deeper than 0.1 eV were 0.4 off and the worst 1.7."}, "notes": ["Charges from +1 to −1 were calculated, in a supercell of 104 atoms whose images lie 11.6 Å apart. There, at one mean-value k-point, away from Γ, VASP relaxed eleven defect structures with PBEsol, and then, with r²SCAN, the best at each charge that the defect held. A relaxation stops, often at its first step in the second functional, once it is predicted to gain under 4 meV more in the first or 8 meV in the second, and that gain is counted. One that runs out of steps may have up to 50 meV left. The size correction (after Kumagai and Oba) uses a static permittivity of 13 to 23 by axis.", "Only the nearest neighbours are listed, so longer bonds may be left out.", "The remaining notes are on the crystal's structure and ground state.", "A real form can lie above another if it is made at high pressure or temperature. DFT can also misrank two forms, as r²SCAN puts rutile above anatase, and hcp Co above bcc.", "In a wide-gap oxide of Ti, V, Nb, Ta, Mo or W, the gap in r²SCAN is typically 0 to 15% below the measured edge of absorption, by our tests."], "caution": "Some of these results are doubtful; see the notes after them.", "structure": {"cell": {"a": 5.518, "b": 7.471, "c": 8.914, "beta": 90.38}, "sites": [["Ba", "2a", 0.2339, 0, 0.4372], ["W", "2a", 0.2797, 0.5201, 0.2638], ["W", "2a", 0.2777, 0.6985, 0.8243], ["Te", "2a", 0.1231, 0.2588, 0.9134], ["O", "2a", 0.0117, 0.144, 0.7037], ["O", "2a", 0.0399, 0.4813, 0.8289], ["O", "2a", 0.0494, 0.3413, 0.1254], ["O", "2a", 0.2074, 0.6779, 0.0564], ["O", "2a", 0.2123, 0.7195, 0.6314], ["O", "2a", 0.2692, 0.3719, 0.416], ["O", "2a", 0.4668, 0.9047, 0.8562], ["O", "2a", 0.4826, 0.0463, 0.1712], ["O", "2a", 0.478, 0.6844, 0.3334]], "relaxed_in": "r²SCAN", "starting_structure": "a measured one from the Crystallography Open Database"}, "values": {"host_band_gap_eV": 5.77, "stable_charges": [1, 0], "further_charges_may_be_stable": true, "transition_levels": [{"charges": "+1/0", "above_valence_band_eV": 4.4, "below_conduction_band_eV": 1.37}]}, "ground_state": {"method": "r²SCAN", "program": "our DFT code", "energy_above_hull_meV_per_atom": 8, "magnetic_order": "none"}, "notes_on_the_results": {"notes": ["VASP then ran DD-RSH-CAM on three of the defect's structures and on the perfect cell, with the atoms held. Those are the states that were stable in r²SCAN or might become so, with any other spin that lay lowest in PBEsol but that neither of the two could hold, and the hybrid hasn't tested any other charge. The valence-band top is the perfect cell's highest level, moved by r²SCAN's step from its k-point to the true top, and the gap of 5.8 eV is DD-RSH-CAM's by our DFT code. These values leave out spin–orbit coupling, which narrows the ground state's gap by 0.08 eV. DD-RSH-CAM's share of exact exchange falls from 100% at short range to 24% at long range, which is the inverse of the crystal's electronic permittivity, and is half way between at 0.3 Å. Where a band edge is made of d levels whose shell isn't full, DD-RSH-CAM's gap can be far too wide: by 1 to 3 eV in the monoxides from MnO to NiO (Liu et al., 2020, J. Phys.: Condens. Matter 32, 015502). In our tests it is 0.7 eV too wide in TiO₂, whose shell is empty, and in LiCoO₂, whose cobalt has no moment, it is 6.5 eV where HSE06 gives 4.2.", "As the Fermi level rises through the gap, the defect's charge goes from +1 to 0. (+1/0) lies 4.40 eV above the valence-band top and 1.37 eV below the conduction-band bottom. No negative state was found to be stable in the gap (but no starting structure put a second electron into the first one's distortion).", "Counting from the valence-band top, the study from r²SCAN's energies, in HSE06's gap of 4.6 eV, has (+1/0) at 3.64 eV. That puts (+1/0) 0.97 eV below HSE06's conduction-band bottom. That study's energy at a charge of 0 isn't plain r²SCAN's, whose self-interaction tends to spread a carrier. The trapped electron's energy is taken from its orbital, as calculated in the same structure without that carrier.", "At a charge of +1, it has 10 O at 2.53 to 3.31 Å, where Ba had 11 O at 2.72 to 3.23 Å (of which 1 O is now 3.79 Å away), and lies 0.4 Å off the site. At a charge of 0, with one unpaired electron and 75% of the atoms' spin on one W, it has 9 O at 2.47 to 3.18 Å, where Ba had 11 O at 2.72 to 3.23 Å (of which 2 O are now 3.22 to 3.82 Å away), and lies 0.5 Å off the site.", "At a charge of 0, DD-RSH-CAM leaves a force of 0.9 eV/Å, net of any in the perfect cell, on an atom, so that state might gain up to some tenths of an eV by relaxing. With self-interaction taken out, the study in r²SCAN traps an electron 0.97 eV from the conduction-band bottom, at a charge of 0. Methods can differ by half an eV or more on such a carrier, even on one structure.", "Where La has a partly filled d or f shell, its levels are less sure, since its structures and spins come from semilocal functionals, and a hybrid too can misplace such a shell. At a charge of −1 the extra electrons spread widely from each of the search's usual starting structures that settled in PBEsol, whose conduction band lies too low. A DX centre isn't ruled out.", "The remaining notes are on the crystal's structure and ground state.", "The crystal lies 8 meV per atom above another structure of this formula, in space group Pnma."]}, "run_times": {"this_property": ["Our DFT code, r²SCAN DFPT permittivity and Born charges with their ground state (26 atoms, 24 k-points, further k-points of its own for the field's response): 21 s on 16 vCPUs (AMD EPYC).", "Our DFT code, RPA@r²SCAN dielectric matrix at one q-point with its ground state (26 atoms, 2 k-points, 1,533 empty bands, 150 eV screening cutoff): 52 s on 16 vCPUs (AMD EPYC).", "Our DFT code, DD-RSH-CAM single point (26 atoms, 16 k-points): 2.1 min on 16 vCPUs (AMD EPYC).", "Our DFT code, DD-RSH-CAM's screened stand-in single point with band energies (26 atoms, 16 k-points, bands at 5 k-points): 3.6 min on 16 vCPUs (AMD EPYC).", "Our DFT code, HSE06 single point with band energies (26 atoms, 16 k-points, bands at 5 k-points): 3.2 min on 16 vCPUs (AMD EPYC).", "Our DFT code, r²SCAN single point with band energies (26 atoms, 48 k-points, bands at 4 k-points): 15 s on 16 vCPUs (AMD EPYC).", "Our DFT code, r²SCAN DFPT Γ-point phonons, permittivity and Born charges with their ground state (26 atoms, 24 k-points, further k-points of its own for the field's response): 88 s on 16 vCPUs (AMD EPYC).", "pydefect, finite-size charge corrections, 19 runs: 2 to 5 s each on 4 vCPUs (AMD EPYC), summing to 58 s.", "Its runs, timed or not, include those on the perfect crystal, and the semilocal search for the defect's structures."]}}